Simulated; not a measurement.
{"film": "amorphous In–Ga–Zn oxide (In:Ga:Zn = 1:3:6)", "defect": "one added Cl", "series": "Added Cl atoms in amorphous In–Ga–Zn oxide (In:Ga:Zn = 1:3:6), from site to site", "method": "Plane-wave PAW DFT in our DFT code, at the one k-point (¼, ¼, ¼) and at the film's own fixed lattice. r²SCAN found the structures, with the middle of a smooth cutoff at 330 eV in the searches and then at 540 eV. HSE06, DD-PBE0 and HISS are single points at those structures, at 510 eV. DD-PBE0 has 1/ε∞ = 0.288 of exact exchange, by the film's calculated ε∞, and HISS is a double range-separated hybrid. An even number of electrons was relaxed without spin, and then tested for a lower magnetic state in r²SCAN, but not in the hybrids. \"HSE06, relaxed\" is no single point, but has each structure converged again in HSE06. At each charge DFT relaxed starting structures about the site. Where a first round of those gave a form of the wanted sort, with an even number of electrons, a learned potential proposed more. The lowest form of that sort was taken, which needn't be the lowest in the cell. Where hops were searched, it then settled, step by step, into any lower minimum that it reaches with its charge kept, either over less than 0.2 eV or, if that minimum is no hop away, by a way no higher than its lowest hop. The film wasn't annealed about it. Only the ion Cl⁻ was searched, between the film's atoms or in the place of an O that it pushes out. The first starts lay within about 3.5 Å of the chosen O, and were followed wherever they relaxed to. A formation energy has the Fermi level at the same method's conduction edge, counts Cl from ½Cl₂ at rest, and has Kumagai and Oba's correction for a charge's images. The edges are from a 2×2×2 mesh through Γ. Electrons that spread over more than a quarter of the atoms are the band's, and give no value. Atoms' charges and spins, lengths and harmonic wavenumbers are r²SCAN's, the last with all but the defect's own atoms held. A free energy adds the ideal gases, those atoms' modes and an O₂'s spin states, less the chosen O's three modes for each O of the film that those atoms include or replace, and no other change in the film's vibrations or edges. To see whether the glass itself had relaxed, each of r²SCAN's forms was undone and relaxed, which can miss a gain. A form one hop away wasn't, and may include one. It's the end of a hop that was recorded, and others may end lower. In, Ga and Zn count as bonded to O, F or N within 2.65, 2.35 and 2.5 Å, and to Cl within 0.35 more. Two anions are bonded within 2.1 Å, or 2.3 with Cl. A metal's count of O leaves out an added O₂. Its bond to O is broken or made if it passes that length by 0.15 Å on both sides. Coordinates are in Å from the middle of the defect's anions, or from the O that has most of a lone hole, as are a form's distances to the chosen site and to other forms. The film's change leaves out any atom that is added or taken out, with its bonds.", "film's_making": "The film is modelled by 8 cubic, periodic and stoichiometric cells of 154 atoms, with no surface and no hydrogen of their own. A learned potential cooled each from a melt, at 10 K/ps from 1,900 to 700 K, at no pressure. r²SCAN relaxed the cells to zero pressure, though a cube keeps a shear stress of about 1 GPa, and aged them: it put a vacancy (neutral, and +2) or a proton at each O, or a hydride beside each metal atom, relaxed, undid that and relaxed again, and kept any form that was over 0.04 eV lower with no O–O or metal–metal bond. A wider search can still find lower ones. A sputtered or ALD film isn't made so, and its structure may differ.", "known_errors": "At 30 sites of ten such defects in three compositions, r²SCAN's search was repeated with up to twice the starts and other random shakes. Of their 55 forms, 51 kept their energy within 0.05 eV. The other four differed by 0.3 to 0.5 eV (20 to 35% of r²SCAN's mean gap), two each way, so a search can miss a lower form. In cells four times as large, relaxed again in r²SCAN at the lower cutoff and with no new search, 55 formation energies moved by 0.13 eV, and 39 levels by 0.12 (root mean squares; both about 9% of that gap). Those of charged added O, of two holes and of two trapped electrons moved by up to 0.5. At the same structures, 16 r²SCAN levels differed in VASP by 0.04 eV, and 47 formation energies by 0.08 (root mean squares; 3 and 6% of that gap).", "lab_check": "No energy or level of this defect in an amorphous film was compared with a measurement, so those and their trends with composition are unchecked. In crystals, the enthalpies of making ZnCl₂, GaCl₃ and InCl₃ from their metals' oxides and Cl₂, with O₂ given off, were compared with measured ones, at 298 K and with r²SCAN's harmonic modes. HSE06's were 0.06 eV off for each Cl (a root mean square; 25% of these small enthalpies), within our bar of 0.2 eV, r²SCAN's 28%, DD-PBE0's 24% and HISS's 9%. HSE06's changes between metals were off by 12% of the measured changes, within our bar of 50%. None has dispersion, which would lower these open crystals, so errors may cancel there. HSE06's gap of amorphous InGaZnO₄ is 21% under measured ones, and DD-PBE0's and HISS's are 8 to 9% over.", "cell": {"atoms": "In7 Ga21 Zn42 O84", "side_Å": 12.36, "film's_density_g/cm³": 5.44}, "site": "cell 5, site 106, an O that was chosen at random, apart from its cell's others", "cell's_gap_eV": {"r²SCAN": 1.35, "HSE06": 2.53, "DD-PBE0": 3.6, "HISS": 3.42, "HSE06, relaxed": 2.58}, "calculated_static_permittivity_in_the_correction": 11.7, "charges": [{"charge": "−1", "starting_structures": "45", "it_is": "a chloride ion", "its_anions": [{"atom": "Cl", "its_metals_(and_how_many_O_each_has)": "Zn at 2.53 Å (4 O), Ga at 2.58 Å (4 O), Zn at 2.71 Å (5 O), Zn at 2.77 Å (4 O), In at 2.84 Å (5 O)", "Bader_charge_e": -0.7}], "from_the_chosen_site_Å": 3.1, "film's_change": {"furthest_move": "O by 1.61 Å", "move_over_0.5_Å": "4 O and 2 Zn", "bonds_broken": "3 Zn–O", "bonds_made": "3 Zn–O"}, "atoms_within_3.5_Å_xyz": "Cl 0.00 0.00 0.00; Zn -2.39 0.81 -0.01; Ga 1.00 -0.05 -2.38; Zn 0.95 -2.38 -0.88; Zn -1.03 -1.07 2.33; O -2.03 0.49 1.84; In 1.74 2.24 0.08; Zn 2.15 -0.80 1.81; O 1.36 1.72 -1.94; O -0.24 -1.40 -2.68; O 2.99 0.57 0.53; O 1.65 -2.45 0.95; O 0.70 -0.24 3.03; O 2.37 -1.15 -1.73; O -1.83 2.62 -0.21; O -1.07 -3.00 -0.51; O -2.73 0.13 -1.84; In -2.16 -1.92 -1.90", "its_own_atoms'_wavenumbers_cm⁻¹": [253, 186, 162], "formation_energy_eV": {"r²SCAN": -0.9, "HSE06": -0.81, "DD-PBE0": -1.37, "HISS": -1.54, "HSE06, relaxed": -0.83}, "of_which_the_images'_correction_in_r²SCAN_eV": 0.12, "to_add_for_a_free_energy_eV": {"against": "1 bar of Cl₂"}}], "note_on_the_runs": "A run of rough relaxations has up to four, with the time of all and the steps of the longest.", "run_times": ["rough r²SCAN relaxations of a search, in our DFT code, 15 runs (154 to 155 atoms): 81 to 1,485 s each on 4 vCPUs (AMD EPYC, Intel Xeon).", "relaxations with a learned potential, and not DFT (155 atoms): 6 s on one shared H100.", "r²SCAN relaxation and single point, in our DFT code (155 atoms): 204 s on 8 vCPUs (AMD EPYC).", "single points in HSE06, DD-PBE0, HISS, with the search for lower states, in our DFT code (155 atoms): 61 s on one H100.", "HSE06 relaxation and single point, in our DFT code (155 atoms): 29 s on one H100.", "r²SCAN force constants by finite differences, in our DFT code, 2 runs (154 to 155 atoms): 259 to 395 s each on 8 vCPUs (AMD EPYC, Intel Xeon).", "the molecule Cl₂ in each method, with its modes, in our DFT code (2 atoms): 319 s on 8 vCPUs (Intel Xeon).", "r²SCAN relaxation and single point, in our DFT code (154 atoms): 11 s on one H200.", "single points in HSE06, DD-PBE0, HISS, with the search for lower states, in our DFT code (154 atoms): 50 s on one H200.", "HSE06 relaxation and single point, in our DFT code (154 atoms): 19 s on one H200.", "single points in r²SCAN, HSE06, DD-PBE0, HISS, with the search for lower states, in our DFT code (154 atoms): 94 s on one H200.", "single points in HSE06, with the search for lower states, in our DFT code (154 atoms): 34 s on one H200."]}